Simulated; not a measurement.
{"molecule": "W(C2H4)(CO)5", "what": "The cross section and rate for the ionisation of pentacarbonyl(ethylene)tungsten by electrons, with its polarisability, in the gas", "formula": "C7H4O5W", "ligands": {"C2H4": "ethylene", "CO": "carbonyl"}, "about": "Each species is calculated as one molecule in vacuum, in its lowest form found. Molecules are chosen to fill series, and some have never been made.", "series": ["The ions of M(C2H4)(CO)5, in the gas", "The ions of W(CO)5L (L neutral), in the gas"], "method": {"structure": "The lowest form found of the neutral, a singlet, from starts that the learned potential OrbMol-v2 proposed. It was relaxed in ωB97X-D3(BJ), in PySCF.", "cross_section": "The binary-encounter-Bethe (BEB) model of Kim and Rudd (Phys. Rev. A 50, 3954), a formula with no fitted constant, on the binding and kinetic energies of Hartree–Fock orbitals from PySCF 2.15.1. Those are in def2-TZVP. The level with the largest share (100%) of the orbital that ωB97X-D3(BJ)'s ion lacks is moved to ωB97M-V's vertical ionisation energy, as is any that lies above that, and the others keep Hartree–Fock's energies, which are often too deep. The rates depend strongly on those levels, so they're rougher than the peak. It's the total over all the ions that a collision gives, but leaves out excitation followed by autoionisation. Orbitals of like energies are listed together. Atoms beyond Ne have that basis uncontracted, and SBKJC core potentials, after Huo and Kim (Chem. Phys. Lett. 319, 576). Ionisation from those cores is left out.", "on_G₀W₀'s_levels": "The same sum, on ωB97X-D3(BJ)'s orbitals in that basis, with their binding energies from PySCF's G₀W₀ (density-fitted, by analytic continuation), and with no level moved. Each estimates a band of the photoelectron spectrum, without spin–orbit coupling, though beyond about 20 eV a real band often breaks up into satellites. Levels that DFT puts deeper than 40 eV only keep DFT's energies, and are marked so. A level's make-up is Löwdin's, in the free atoms' orbitals.", "dipole_and_polarisability": "ωB97M-V without its VV10 term, in PySCF, with all electrons in x2c-TZVPPall and diffuse functions. The polarisability is the electronic part alone, from the dipole in small static fields."}, "checks_against_measurements": ["On 1 measured peak cross section of a transition metal's compound, BEB on Hartree–Fock's levels is off by 0.30 Å² (2.0%), but that is too few to judge. BEB on G₀W₀'s levels is off by 9.7%.", "The rates, and the cross sections away from the peak, aren't checked.", "On 23 measured first photoelectron bands of transition metals' compounds (mostly closed shells), G₀W₀ is off by a mean of 0.25 eV (2.6%) and at most 0.7 eV, which passes the limit of 5% that was set beforehand. Their deeper levels aren't checked.", "On 16 measured polarisabilities (of hydrides, halides, three metallocenes and OsO4), ωB97M-V is off by a mean of 0.31 Å³ (3.6%), which passes the limit of 6% that was set beforehand, as do its trends. It had no case like this one, so this counts as unchecked."], "doubts": ["Some of these results are doubtful; see the notes after them."], "vertical_ionisation_energy_eV": {"ωB97M-V": 7.72, "PBE0-D3(BJ)": 8.03, "r²SCAN-D4": 8.13, "B2GP-PLYP-D3(BJ)": 8.07}, "Hartree–Fock_orbitals_[binding_eV,kinetic_eV,electrons]": [[8.3, 39.8, 2, "moved to the ionisation energy"], [8.6, 38.4, 4], [11.9, 31.4, 2], [14.7, 28.8, 2], [16.1, 51.4, 4], [16.4, 38.7, 2], [17.2, 52.3, 10], [17.6, 51.1, 8], [17.9, 47.9, 6], [18.5, 28.5, 2], [19.4, 52.1, 2], [21.8, 69.0, 8], [22.7, 35.0, 2], [22.8, 56.2, 2], [29.0, 38.5, 2], [41.0, 77.4, 10], [52.8, 48.8, 6], [92.7, 36.3, 2], [308.9, 436.1, 14], [562.0, 794.4, 10]], "BEB_cross_section_Å²": {"8 eV": 0.0564, "10 eV": 0.981, "12 eV": 2.07, "15 eV": 3.67, "20 eV": 7.06, "30 eV": 14.1, "50 eV": 20.6, "70 eV": 22.6, "100 eV": 22.7, "200 eV": 19.0, "500 eV": 11.6, "1000 eV": 7.17}, "its_peak": {"eV": 86, "Å²": 22.9}, "BEB_rate_coefficient_for_Maxwellian_electrons_m³_per_s": {"kT = 2 eV": {"value": 1.1e-15, "with_the_methods'_highest_and_lowest_ionisation_energies": [9.4e-16, 1.1e-15]}, "kT = 3 eV": {"value": 6e-15, "with_the_methods'_highest_and_lowest_ionisation_energies": [5.6e-15, 6e-15]}, "kT = 5 eV": {"value": 3.1e-14, "with_the_methods'_highest_and_lowest_ionisation_energies": [3e-14, 3.1e-14]}, "kT = 10 eV": {"value": 1.5e-13, "with_the_methods'_highest_and_lowest_ionisation_energies": [1.4e-13, 1.5e-13]}}, "on_G₀W₀'s_levels": {"G₀W₀_levels_[binding_eV,kinetic_eV,electrons,make-up]": [[7.7, 43.1, 2, "61% W 5d, 22% O 2p"], [8.0, 43.2, 2, "59% W 5d, 25% O 2p"], [8.3, 40.0, 2, "55% W 5d, 24% C 2p"], [11.0, 33.9, 2, "82% C 2p"], [13.4, 29.3, 2, "51% C 2p, 46% H 1s"], [13.8, 52.4, 4, "38% C 2s, 29% C 2p"], [14.5, 42.6, 2, "52% C 2p"], [15.1, 46.0, 2, "35% C 2p, 30% O 2p"], [15.4, 54.2, 8, "60% O 2p, 26% C 2p"], [15.7, 51.3, 12, "60% O 2p, 33% C 2p"], [16.0, 48.6, 2, "58% O 2p, 35% C 2p"], [16.5, 56.5, 2, "49% O 2p, 20% C 2p"], [16.6, 29.7, 2, "59% C 2p, 21% H 1s"], [18.7, 68.9, 8, "52% O 2p"], [19.2, 52.9, 2, "30% C 2s, 24% O 2p"], [20.0, 34.8, 2, "35% C 2s, 33% H 1s"], [24.7, 39.2, 2, "63% C 2s, 21% H 1s"], [34.5, 78.6, 10, "57% O 2s"], [47.7, 49.1, 6, "96% W 5p", "DFT's"], [83.2, 37.0, 2, "93% W 5s", "DFT's"], [282.4, 435.4, 14, "99% C 1s", "DFT's"], [525.3, 793.7, 10, "100% O 1s", "DFT's"]], "BEB_cross_section_Å²": {"8 eV": 0.054, "10 eV": 1.15, "12 eV": 2.33, "15 eV": 4.18, "20 eV": 9.29, "30 eV": 17.6, "50 eV": 24.7, "70 eV": 26.7, "100 eV": 26.6, "200 eV": 21.9, "500 eV": 13.3, "1000 eV": 8.17}, "its_peak": {"eV": 82, "Å²": 26.9}, "BEB_rate_coefficient_for_Maxwellian_electrons_m³_per_s": {"kT = 2 eV": 1.2e-15, "kT = 3 eV": 7.2e-15, "kT = 5 eV": 3.8e-14, "kT = 10 eV": 1.8e-13}, "agreement": "Its first level, at 7.72 eV, is within 1% of ωB97M-V's vertical ionisation energy without its spin–orbit shift. Its peak is 18% above that on Hartree–Fock's levels, and its rate at kT = 3 eV is 20% above theirs."}, "in_ωB97M-V": {"dipole_moment_D": 2.33, "mean_polarisability_Å³": 22.9}, "atoms_in_ωB97X-D3(BJ)_Å": "W 0.000 0.000 0.000; C -1.094 -1.913 -0.883; C -2.042 -1.203 -0.143; H -0.633 -2.811 -0.463; H -1.093 -1.851 -1.974; H -2.323 -1.545 0.857; H -2.784 -0.585 -0.654; C 1.498 -0.950 -1.055; O 2.337 -1.466 -1.631; C 1.399 1.395 0.450; O 2.190 2.186 0.702; C -1.295 1.143 1.130; O -1.996 1.787 1.761; C 0.466 -1.119 1.665; O 0.720 -1.746 2.587; C -0.565 1.021 -1.698; O -0.884 1.583 -2.641", "notes_on_the_results": {"doubts": ["ωB97M-V lies 0.31 eV outside the other functionals' range for the vertical ionisation energy, so the main value is unsure. In smaller compounds of transition metals where it did so, CCSD(T) usually lay towards the others."]}, "run_times": ["ωB97X-D3(BJ) relaxations of a neutral species, with its vibrations, and its single points in four functionals and with spin–orbit coupling, and its ions at that structure, its Hartree–Fock orbitals and its dipole in small fields, in PySCF (17 atoms): 1,209 s on 16 vCPUs (Intel Xeon).", "ωB97X-D3(BJ) single points of a neutral and its cation, with the neutral's Hartree–Fock orbitals and G0W0 levels, in PySCF (17 atoms): 501 s on 16 vCPUs (AMD EPYC)."]}